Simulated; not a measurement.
{"material": "P-6m2 ZrTe(10-11) on Pm-3m Pd₃Sn(111)", "family": "joints between two conductors", "design": {"substrate": "Pd3Sn", "film": "ZrTe", "fit": 1}, "method": "One abrupt interface between two stoichiometric slabs in vacuum, at 0 K, with the film strained to the substrate. Indices are on the axes of each space group's standard setting. Each crystal was relaxed beforehand in r²SCAN+rVV10 in VASP. The learned potential PET-MAD ranked its faces and endings, and with D3 chose the arrangement, and but for magnetic metals and some other magnets set the film's thinning and inner displacements and each slab's far face, which DFT holds as they are. r²SCAN+rVV10 in our DFT code (PAW, 480 eV, dipole correction) relaxed up to 6 Å on each side of the interface, and the same atoms of each slab alone, for up to three pairs of endings. The values are those of the pair with the highest work of separation less the cost of its two cuts, which is the potential's less what the bare slabs gain in DFT.", "check_against_measurements": {"summary": "The works were compared with published values for 30 pairs. The 6 pairs of solid elements, whose values rest on estimated surface energies, were 0.27 J/m² off (root mean square), but the 24 of a metal on a carbide, nitride or boride, mostly measured as liquid drops and then raised by 28% (the median by which the solid metals' calculated surface energies exceed their liquids' measured surface tensions), were 1.3 J/m² too high on average, and their differences hardly beat predicting none (1.15 against 1.26 J/m²). The work functions of 41 faces, nearly all of elements, were 0.31 eV off, and 0.11 eV too low on average. Works between other compounds, and the distance, are unchecked. About a fifth of the library was added after this comparison: most of its magnets, ordered alloys and semimetals, every crystal of over 24 atoms, and those with Pr, Nd or a noble gas.", "properties": {"work of separation": {"bar": "missed, with an error in a change of 1.18 J/m², against a bar of 0.45 and 1.44 for predicting no change", "least_change_taken_as_resolved": "1.45 J/m²"}, "contact potential": {"bar": "missed, with an error in a change of 0.41 eV, against a bar of 0.30 and 0.82 for predicting no change", "least_change_taken_as_resolved": "0.45 eV"}}}, "warnings": ["Nothing tests how far the two crystals would react in time, or whether this interface could be grown. Other faces, endings or oxygen contents can give very different values."], "substrate": {"formula": "Pd3Sn", "space_group": "Pm-3m", "lattice_lengths_A": [3.993, 3.993, 3.993], "face": "(111)", "cells_in_the_ending": 1, "outer_planes_before_relaxing": "Pd₃Sn, Pd₃Sn at 2.3 Å", "on_the_relaxed_bare_face": "each element's outermost atom lies at a depth of 0.0 Å for Sn and 0.0 Å for Pd", "bare_work_function_eV": 4.74}, "film": {"formula": "ZrTe", "space_group": "P-6m2", "lattice_lengths_A": [3.785, 3.785, 3.873], "face": "(10-11)", "cells_in_the_ending": 1, "outer_planes_before_relaxing": "Zr, Te at 0.4 Å, Zr at 2.5 Å, Te at 2.9 Å", "on_the_relaxed_bare_face": "each element's outermost atom lies at a depth of 0.0 Å for Te and 0.3 Å for Zr", "note": "The lattice lengths are the unstrained crystal's, and the bare levels the strained film's.", "bare_work_function_eV": 3.26}, "fit": "6 cells of ZrTe(10-11) on 4 of Pd₃Sn(111), with [10-1-2] along [1-21], in 110.5 Å² and 140 atoms; the film is strained by −0.5% and −3.6% in the plane and +0.8% along its normal", "values": {"work_of_separation_J_per_m2": 2.55, "shortest_distance_across_A": 2.71, "contact_potential_eV": -1.48}, "standard_errors": {}, "definitions": {"work_of_separation_J_per_m2": "The energy to part the interface into two relaxed slabs, with the film still strained.", "shortest_distance_across_A": "The shortest distance between an atom of the substrate and one of the film.", "contact_potential_eV": "The film's work function less the substrate's, on the bare faces that join."}, "search": ["the learned potential PET-MAD, with D3's dispersion, relaxed 32 placings, and has a work of separation of 2.63 J/m² for this one", "Pd₃Sn ends, before relaxing and in one cell of its face, in Pd₃Sn, Pd₃Sn at 2.3 Å", "ZrTe ends, before relaxing and in one cell of its face, in Zr, Te at 0.4 Å, Zr at 2.5 Å, Te at 2.9 Å"], "other_endings": [], "bonding": "shortest distance across 2.71 Å (Zr–Pd, the film's atom first); contacts within 1.17 times their covalent radii and 0.7 Å of both atoms' shortest: Zr–Pd 13.6 per nm² at 2.71–3.36 Å, Te–Pd 7.2 per nm² at 2.77–3.19 Å, Zr–Sn 3.6 per nm² at 2.98–3.25 Å", "structure": {"cell_A": [[0.0, 9.781, 0.0], [-11.294, 0.0, 0.0], [0.0, 0.0, 35.84]], "symbols": "Pd Pd Pd Sn Pd Pd Pd Sn Pd Pd Pd Sn Pd Pd Pd Sn Pd Pd Pd Sn Pd Pd Pd Sn Pd Pd Pd Sn Pd Pd Pd Sn Pd Pd Pd Sn Pd Pd Pd Sn Pd Pd Pd Sn Pd Pd Pd Sn Pd Pd Pd Sn Pd Pd Pd Sn Pd Pd Pd Sn Pd Pd Pd Sn Pd Pd Pd Sn Pd Pd Pd Sn Pd Pd Pd Sn Pd Pd Pd Sn Te Zr Te Zr Te Zr Te Zr Te Zr Te Zr Te Zr Te Zr Te Zr Te Zr Te Zr Te Zr Te Zr Te Zr Te Zr Te Zr Te Zr Te Zr Te Zr Te Zr Te Zr Te Zr Te Zr Te Zr Te Zr Te Zr Te Zr Te Zr Te Zr Te Zr", "substrate_atoms": 80, "positions_from_the_learned_potential_A": [[-1.4, 0.81, 6.89], [-2.82, 3.26, 6.88], [-4.23, 0.81, 6.88], [-5.65, 3.26, 6.79], [-4.25, 2.45, 9.13], [-2.82, 9.78, 9.13], [-1.41, 2.45, 9.13], [-11.29, 9.78, 9.11], [-7.06, 4.08, 11.42], [-5.65, 1.63, 11.42], [-4.24, 4.08, 11.42], [-2.82, 1.63, 11.42], [-1.41, 0.81, 13.78], [-2.81, 3.22, 13.72], [-4.23, 0.82, 13.72], [-5.64, 3.29, 13.75], [-4.26, 2.4, 16.11], [-2.86, 9.73, 16.19], [-1.44, 2.46, 16.21], [-5.69, 0.03, 15.86], [-4.23, 5.7, 6.89], [-5.65, 8.16, 6.88], [-7.06, 5.71, 6.88], [-8.47, 8.15, 6.79], [-7.07, 7.34, 9.13], [-5.65, 4.89, 9.13], [-4.23, 7.34, 9.13], [-2.82, 4.89, 9.11], [-9.88, 8.97, 11.42], [-8.47, 6.52, 11.42], [-7.06, 8.97, 11.42], [-5.65, 6.52, 11.42], [-4.25, 5.7, 13.69], [-5.66, 8.12, 13.72], [-7.07, 5.71, 13.79], [-8.46, 8.14, 13.76], [-7.02, 7.38, 16.2], [-5.59, 4.87, 16.15], [-4.21, 7.29, 16.04], [-8.49, 4.9, 16.01], [-7.05, 0.81, 6.89], [-8.47, 3.26, 6.88], [-9.88, 0.81, 6.88], [-0.0, 3.26, 6.79], [-9.89, 2.45, 9.13], [-8.47, 9.78, 9.13], [-7.06, 2.45, 9.13], [-5.64, 9.78, 9.11], [-1.41, 4.08, 11.42], [-0.0, 1.63, 11.42], [-9.88, 4.08, 11.42], [-8.47, 1.63, 11.42], [-7.06, 0.83, 13.65], [-8.48, 3.28, 13.69], [-9.88, 0.82, 13.68], [-0.02, 3.26, 13.76], [-9.9, 2.43, 15.99], [-8.45, 0.04, 15.99], [-7.08, 2.46, 15.96], [-11.25, 0.01, 15.97], [-9.87, 5.7, 6.89], [-11.29, 8.16, 6.88], [-1.41, 5.71, 6.88], [-2.83, 8.15, 6.79], [-1.42, 7.34, 9.13], [-0.0, 4.89, 9.13], [-9.88, 7.34, 9.13], [-8.47, 4.89, 9.11], [-4.24, 8.97, 11.42], [-2.82, 6.52, 11.42], [-1.41, 8.97, 11.42], [0.0, 6.52, 11.42], [-9.88, 5.7, 13.71], [-11.27, 8.16, 13.7], [-1.41, 5.72, 13.66], [-2.83, 8.19, 13.75], [-1.39, 7.35, 15.97], [-0.03, 4.92, 16.04], [-9.86, 7.32, 16.04], [-2.79, 4.91, 15.83], [-1.25, 9.72, 29.05], [-10.66, 1.96, 28.26], [-1.25, 2.89, 26.33], [-1.25, 0.1, 26.01], [-10.66, 0.82, 23.85], [-1.25, 2.92, 23.42], [-10.65, 3.67, 21.32], [-10.64, 0.89, 20.89], [-1.27, 1.64, 18.82], [-10.58, 3.71, 18.35], [-5.02, 9.72, 29.05], [-3.13, 1.96, 28.26], [-5.02, 2.89, 26.33], [-5.02, 0.1, 26.01], [-3.13, 0.82, 23.85], [-5.02, 2.92, 23.42], [-3.14, 3.68, 21.35], [-3.14, 0.89, 20.93], [-5.03, 1.57, 18.83], [-3.23, 3.7, 18.44], [-3.14, 4.83, 29.05], [-1.25, 6.85, 28.26], [-3.13, 7.78, 26.33], [-3.13, 4.99, 26.01], [-1.25, 5.71, 23.85], [-3.13, 7.81, 23.42], [-1.25, 8.57, 21.33], [-1.25, 5.77, 20.93], [-3.13, 6.45, 18.85], [-1.35, 8.64, 18.39], [-8.78, 9.72, 29.05], [-6.9, 1.96, 28.26], [-8.78, 2.89, 26.33], [-8.78, 0.1, 26.01], [-6.9, 0.82, 23.85], [-8.78, 2.92, 23.42], [-6.91, 3.67, 21.32], [-6.92, 0.88, 20.92], [-8.74, 1.57, 18.7], [-6.87, 3.74, 18.38], [-6.9, 4.83, 29.05], [-5.02, 6.85, 28.26], [-6.9, 7.78, 26.33], [-6.9, 4.99, 26.01], [-5.02, 5.71, 23.85], [-6.9, 7.81, 23.42], [-5.01, 8.57, 21.34], [-5.02, 5.78, 20.93], [-6.87, 6.52, 18.8], [-4.89, 8.6, 18.41], [-10.67, 4.83, 29.05], [-8.78, 6.85, 28.26], [-10.66, 7.78, 26.33], [-10.66, 4.99, 26.01], [-8.78, 5.71, 23.85], [-10.66, 7.81, 23.42], [-8.79, 8.56, 21.32], [-8.8, 5.78, 20.88], [-10.73, 6.48, 18.73], [-8.85, 8.58, 18.36]], "relaxed_positions_A": [[-1.4, 0.81, 6.89], [-2.82, 3.26, 6.88], [-4.23, 0.81, 6.88], [-5.65, 3.26, 6.79], [-4.25, 2.45, 9.13], [-2.82, 9.78, 9.13], [-1.41, 2.45, 9.13], [-11.29, 9.78, 9.11], [-7.06, 4.08, 11.42], [-5.65, 1.63, 11.42], [-4.24, 4.08, 11.42], [-2.82, 1.63, 11.42], [-1.41, 0.86, 13.77], [-2.82, 3.24, 13.73], [-4.23, 0.85, 13.72], [-5.64, 3.31, 13.73], [-4.26, 2.43, 16.15], [-2.83, 9.76, 16.17], [-1.44, 2.48, 16.26], [-5.67, 0.02, 15.84], [-4.23, 5.7, 6.89], [-5.65, 8.16, 6.88], [-7.06, 5.71, 6.88], [-8.47, 8.15, 6.79], [-7.07, 7.34, 9.13], [-5.65, 4.89, 9.13], [-4.23, 7.34, 9.13], [-2.82, 4.89, 9.11], [-9.88, 8.97, 11.42], [-8.47, 6.52, 11.42], [-7.06, 8.97, 11.42], [-5.65, 6.52, 11.42], [-4.25, 5.73, 13.69], [-5.65, 8.13, 13.72], [-7.06, 5.74, 13.78], [-8.47, 8.16, 13.79], [-7.03, 7.39, 16.25], [-5.63, 4.89, 16.14], [-4.22, 7.32, 16.06], [-8.49, 4.89, 15.95], [-7.05, 0.81, 6.89], [-8.47, 3.26, 6.88], [-9.88, 0.81, 6.88], [-0.0, 3.26, 6.79], [-9.89, 2.45, 9.13], [-8.47, 9.78, 9.13], [-7.06, 2.45, 9.13], [-5.64, 9.78, 9.11], [-1.41, 4.08, 11.42], [0.0, 1.63, 11.42], [-9.88, 4.08, 11.42], [-8.47, 1.63, 11.42], [-7.08, 0.83, 13.67], [-8.48, 3.27, 13.68], [-9.87, 0.83, 13.7], [-0.01, 3.28, 13.77], [-9.9, 2.46, 16.04], [-8.46, 0.05, 16.09], [-7.07, 2.46, 15.97], [-11.27, 0.0, 15.91], [-9.87, 5.7, 6.89], [-11.29, 8.16, 6.88], [-1.41, 5.71, 6.88], [-2.83, 8.15, 6.79], [-1.42, 7.34, 9.13], [-0.0, 4.89, 9.13], [-9.88, 7.34, 9.13], [-8.47, 4.89, 9.11], [-4.24, 8.97, 11.42], [-2.82, 6.52, 11.42], [-1.41, 8.97, 11.42], [0.0, 6.52, 11.42], [-9.89, 5.73, 13.73], [-11.28, 8.15, 13.69], [-1.4, 5.72, 13.67], [-2.83, 8.22, 13.72], [-1.41, 7.34, 15.97], [-0.02, 4.93, 16.09], [-9.88, 7.35, 16.12], [-2.82, 4.9, 15.83], [-1.25, 9.61, 29.09], [-10.66, 1.85, 28.3], [-1.25, 2.78, 26.37], [-1.25, -0.0, 26.05], [-10.66, 0.72, 23.89], [-1.25, 2.82, 23.46], [-10.65, 3.55, 21.37], [-10.63, 0.78, 20.89], [-1.27, 1.49, 18.86], [-10.7, 3.62, 18.44], [-5.02, 9.61, 29.09], [-3.13, 1.85, 28.3], [-5.01, 2.78, 26.37], [-5.01, -0.0, 26.05], [-3.13, 0.72, 23.89], [-5.01, 2.82, 23.46], [-3.13, 3.55, 21.4], [-3.13, 0.77, 20.95], [-5.0, 1.46, 18.88], [-3.16, 3.58, 18.47], [-3.13, 4.72, 29.09], [-1.25, 6.74, 28.3], [-3.13, 7.67, 26.37], [-3.13, 4.89, 26.05], [-1.25, 5.61, 23.89], [-3.13, 7.71, 23.46], [-1.24, 8.45, 21.37], [-1.24, 5.66, 20.93], [-3.14, 6.34, 18.9], [-1.38, 8.51, 18.42], [-8.78, 9.61, 29.09], [-6.9, 1.85, 28.3], [-8.78, 2.78, 26.37], [-8.78, -0.0, 26.05], [-6.9, 0.72, 23.89], [-8.78, 2.82, 23.46], [-6.91, 3.56, 21.36], [-6.91, 0.77, 20.92], [-8.75, 1.53, 18.71], [-6.78, 3.63, 18.41], [-6.9, 4.72, 29.09], [-5.01, 6.74, 28.3], [-6.9, 7.67, 26.37], [-6.89, 4.89, 26.05], [-5.01, 5.61, 23.89], [-6.9, 7.71, 23.46], [-5.02, 8.45, 21.39], [-5.01, 5.66, 20.95], [-6.86, 6.4, 18.84], [-4.95, 8.48, 18.45], [-10.66, 4.72, 29.09], [-8.78, 6.74, 28.3], [-10.66, 7.67, 26.37], [-10.66, 4.89, 26.05], [-8.78, 5.61, 23.89], [-10.66, 7.71, 23.46], [-8.78, 8.44, 21.38], [-8.8, 5.68, 20.88], [-10.71, 6.43, 18.75], [-8.75, 8.5, 18.48]], "largest_force_eV_per_A": 0.073}, "run_times": ["structure search with the learned potential PET-MAD and D3 (140 atoms): 144 s on 16 vCPUs (Intel Xeon).", "r²SCAN+rVV10 relaxation of a slab in our DFT code, 3 runs (60 to 140 atoms): 57 to 527 s each on 16 vCPUs (Intel Xeon).", "r²SCAN+rVV10 single point of a slab in our DFT code (140 atoms): 360 s on 60 vCPUs (Intel Xeon).", "r²SCAN+rVV10 single point of a slab in our DFT code, 2 runs (60 to 80 atoms): 148 to 160 s each on 16 vCPUs (Intel Xeon)."]}